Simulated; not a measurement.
{"series": "AlH2(CH3O)*, on the clean faces of conductors", "what_changes": "the face", "about": "These values are gathered from the members' own records, and the series may have further members that aren't given here. A pair of members is compared in the methods that have both. The methods disagree on it if two put it in opposite orders, each by more than any stated margin, and it's otherwise too close to tell if one is within that margin. Signs are counted likewise. A percentage is null where the mean size is within the margin. Agreement between methods doesn't show that they're right.", "quantities": [{"quantity": "the energy of AlH2(CH3O)(g) → AlH2(CH3O)*, in eV", "methods_and_checks": ["Plane-wave PAW DFT. rev-vdW-DF2 made the structures and vibrations, from starts that learned potentials proposed, and r²SCAN+rVV10, optB88-vdW and RPBE are single points on those structures. optB88-vdW is close kin to rev-vdW-DF2, so their agreement shows little, and RPBE has no dispersion, so it binds large fragments too weakly. A star marks what is adsorbed. Each fragment is alone in its cell on a clean face, where a film that grows is crowded and rough. Energies are electronic, with no zero-point energy unless they say so. Against 9 binding energies of H, O and small molecules on Ru, Rh and Ir, derived from measurements, the mean absolute error was 0.33 eV (29% of the mean size) in rev-vdW-DF2, 0.49 (43%) in r²SCAN+rVV10, 0.33 (29%) in optB88-vdW and 0.29 (25%) in RPBE. In rev-vdW-DF2, all of them were too strong. RPBE's error is mostly that of NH₃ and two alkanes, which it binds too weakly or not at all. In rev-vdW-DF2, 7 differences between them of over 0.2 eV (0.61 on average) were 25% off, and 100% had the right sign. So rev-vdW-DF2 missed our pass mark (0.2 eV and 25%, with differences under 50% off and 85% right in sign). Trends between faces are barely tested. No measured case had a halogen, a precursor or a large ligand, or was on Mo or a compound. In all 26 whole reactions that were checked against tabulated enthalpies (of metal halides, carbonyls and RuO₄), all four methods put the way from the gaseous precursor to the film too far uphill, by a mean 1.6 to 1.9 eV a molecule (47% to 57% of the mean size). Their spread doesn't show this error, and how it's shared among the steps is unknown."], "members": [{"member": "Al₃Ta(110)", "rev-vdW-DF2": -2.49, "r²SCAN+rVV10": -2.78, "optB88-vdW": -2.46, "RPBE": -1.84}, {"member": "D0₂₃-ZrAl₃(110)", "rev-vdW-DF2": -2.51, "r²SCAN+rVV10": -2.77, "optB88-vdW": -2.48, "RPBE": -1.87}], "agreement": {"margin": 0.05, "all methods but RPBE": {"on_each_member's_sign": {"agree": 2, "disagree": 0}, "on_each_pair's_order": {"agree": 0, "disagree": 0, "too_close_to_tell": 1}}, "all methods": {"on_each_member's_sign": {"agree": 2, "disagree": 0}, "on_each_pair's_order": {"agree": 0, "disagree": 0, "too_close_to_tell": 1}}, "r²SCAN+rVV10 against rev-vdW-DF2": {"on_each_member's_sign": {"agree": 2, "disagree": 0}, "on_each_pair's_order": {"agree": 0, "disagree": 0, "too_close_to_tell": 1}, "mean_difference": -0.275, "mean_absolute_difference_as_percent_of_the_mean_size": 11.0, "mean_absolute_difference_in_changes_between_members_as_percent_of_their_mean_size": null}, "optB88-vdW against rev-vdW-DF2": {"on_each_member's_sign": {"agree": 2, "disagree": 0}, "on_each_pair's_order": {"agree": 0, "disagree": 0, "too_close_to_tell": 1}, "mean_difference": 0.03, "mean_absolute_difference_as_percent_of_the_mean_size": 1.2, "mean_absolute_difference_in_changes_between_members_as_percent_of_their_mean_size": null}, "RPBE against rev-vdW-DF2": {"on_each_member's_sign": {"agree": 2, "disagree": 0}, "on_each_pair's_order": {"agree": 0, "disagree": 0, "too_close_to_tell": 1}, "mean_difference": 0.645, "mean_absolute_difference_as_percent_of_the_mean_size": 25.8, "mean_absolute_difference_in_changes_between_members_as_percent_of_their_mean_size": null}}}]}